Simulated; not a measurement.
{"formula": "NiNb2Te2O10", "space_group": "P-1", "property": "electric field gradients and quadrupole couplings", "method": {"name": "r²SCAN+U (U = 2.4 eV on Ni)", "program": "our DFT code", "known_error": "In our tests on 74 crystals, none a known magnet or with a U, 83 quadrupole couplings lay typically 10% from the measured ones, but small ones can be far off, and in four salts with nearly degenerate d orbitals Fe's Mössbauer splittings were mostly 1.6 to 3 times too large."}, "notes": ["The gradients are for atoms at rest. Vzz is the tensor's principal value of largest size. A coupling is the size of eQVzz/h, for the isotope's tabulated quadrupole moment Q (Stone, IAEA, INDC(NDS)-0833, 2021). A site's number counts its element's sites in the structure's order.", "Spin–orbit coupling is left out, which can move the gradients at and beside Te. In our tests it moved some heavy elements' by next to nothing, and Bi's in Bi₂Se₃ by over half.", "The gradient at Ni is less sure than the known error says. In our repeats of gradients over 0.3 × 10²¹ V/m² that passed our other checks, our DFT code's and VASP's sizes differed by over a quarter at 17 of 48 sites of Ni and 12 of 44 of Ir, against 4% of all others.", "The gradients are those of the magnetic state, whose order, uneven filling of the orbitals or slight distortion can give a site a gradient or an asymmetry that the structure's symmetry forbids. Where it makes a site's atoms differ, the largest is given. An NQR line leaves out the hyperfine field of that order, which would split it.", "The remaining notes are on the crystal's structure and ground state.", "In our tests on oxides of divalent Mn or Ni, the gap in r²SCAN with a U was mostly too narrow, by up to 1.8 eV.", "r²SCAN+U can choose the wrong magnetic order, or give one to a crystal that really has none."], "caution": "Some of these results are doubtful; see the notes after them.", "structure": {"cell": {"a": 4.976, "b": 6.581, "c": 6.621, "alpha": 83.35, "beta": 71.04, "gamma": 68.72}, "sites": [["Ni", "1a", 0, 0, 0], ["Nb", "2i", 0.3535, 0.3814, 0.8713], ["Te", "2i", 0.2761, 0.2078, 0.4044], ["O", "2i", 0.019, 0.2995, 0.0345], ["O", "2i", 0.28, 0.4006, 0.5975], ["O", "2i", 0.3072, 0.9693, 0.6722], ["O", "2i", 0.3259, 0.8681, 0.1547], ["O", "2i", 0.3967, 0.4153, 0.1794]], "relaxed_in": "r²SCAN+U (U = 2.4 eV on Ni)", "starting_structure": "a calculated one from the Open Quantum Materials Database"}, "values": {"sites": {"Ni": {"Vzz_1e21_V_per_m2": 5.09, "asymmetry": 0.39, "isotope": "61Ni", "quadrupole_coupling_size_MHz": 19.9, "highest_NQR_line_MHz": 10.2}, "Nb": {"Vzz_1e21_V_per_m2": -7.92, "asymmetry": 0.72, "Vzz_axis": "at 40° to its shortest bond (to O)", "isotope": "93Nb", "quadrupole_coupling_size_MHz": 61.3, "highest_NQR_line_MHz": 9.78}, "Te": {"Vzz_1e21_V_per_m2": -50.4, "asymmetry": 0.25}, "O1": {"Vzz_1e21_V_per_m2": -2.54, "asymmetry": 0.98, "isotope": "17O", "quadrupole_coupling_size_MHz": 1.57, "highest_NQR_line_MHz": 0.417}, "O2": {"Vzz_1e21_V_per_m2": 10.0, "asymmetry": 0.14, "isotope": "17O", "quadrupole_coupling_size_MHz": 6.19, "highest_NQR_line_MHz": 1.85}, "O3": {"Vzz_1e21_V_per_m2": 10.2, "asymmetry": 0.85, "isotope": "17O", "quadrupole_coupling_size_MHz": 6.32, "highest_NQR_line_MHz": 1.71}, "O4": {"Vzz_1e21_V_per_m2": 2.24, "asymmetry": 0.32, "isotope": "17O", "quadrupole_coupling_size_MHz": 1.39, "highest_NQR_line_MHz": 0.408}, "O5": {"Vzz_1e21_V_per_m2": 9.32, "asymmetry": 0.66, "isotope": "17O", "quadrupole_coupling_size_MHz": 5.77, "highest_NQR_line_MHz": 1.62}}}, "ground_state": {"method": "r²SCAN+U", "program": "our DFT code", "energy_above_hull_meV_per_atom": 10, "magnetic_order": "antiferromagnetic"}, "notes_on_the_results": {"notes": ["By Löwdin's projections, Nb's d orbitals hold 3.05 electrons, and dxy + dx²−y² − (dxz + dyz)/2 − dz² is −0.13, with z along the axis of Vzz. These counts move charge from anions to cations, so they compare only between sites with like neighbours, and to about 0.03 electron. A positive imbalance makes Vzz more positive, but uneven p orbitals, which aren't counted, often outweigh it.", "Where the asymmetry is near 1, Vzz's sign and axis say little.", "The remaining notes are on the crystal's structure and ground state.", "In rougher runs, whose k-points may differ, another magnetic order lies only 1.9 meV per Ni above the one that is given, and has a gap in r²SCAN+U that is about 0.3 eV narrower."]}, "run_times": {"this_property": ["Our DFT code, r²SCAN+U single point with electric field gradients (30 atoms, 120 k-points, spin-polarised): 58 s on 16 vCPUs (AMD EPYC).", "Our DFT code, r²SCAN+U single point (30 atoms, 120 k-points, spin-polarised): 1.7 min on 16 vCPUs (AMD EPYC).", "Together these used 43 vCPU-minutes."]}}